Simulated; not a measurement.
{"series": "The ions of Ni(OH)₂₋ₙ(iPr-amd)ₙ, in the gas", "what_changes": "the number of OH ligands that iPr-amd replaces, n", "about": "These values are gathered from the members' own records, and the series may have further members that aren't given here. A pair of members is compared in the methods that have both. The methods disagree on it if two put it in opposite orders, each by more than any stated margin, and it's otherwise too close to tell if one is within that margin. Signs are counted likewise. A percentage is null where the mean size is within the margin. Agreement between methods doesn't show that they're right.", "quantities": [{"quantity": "the vertical ionisation energy, in eV", "methods_and_checks": ["Single points in PySCF, in a triple-zeta basis with diffuse functions (quadruple zeta for CCSD(T)), on ωB97X-D3(BJ) structures, with a shared spin–orbit shift and, unless the value is vertical, zero-point energy. A member may never have been made. The check that follows covers only the members that are marked as within it. On 24 measured vertical ionisation energies of transition metals' compounds (d⁰ and d¹⁰ halides and oxides, metallocenes and two carbonyls), ωB97M-V is off by a mean of 0.22 eV (2.3%), which passes the limit of 5% that was set beforehand, as do its trends."], "members": [{"member": "Ni(OH)2", "note": "In B2GP-PLYP-D3(BJ), Ni(OH)2⁺ at the neutral's structure slid away from the electronic state that it started in.", "ωB97M-V": 10.58, "PBE0-D3(BJ)": 10.25, "r²SCAN-D4": 9.98, "B2GP-PLYP-D3(BJ)": 10.9, "CCSD(T)": 10.71}, {"member": "Ni(OH)(iPr-amd)", "ωB97M-V": 7.57, "PBE0-D3(BJ)": 7.39, "r²SCAN-D4": 7.24, "B2GP-PLYP-D3(BJ)": 7.69}], "agreement": {"margin": 0.05, "all methods": {"on_each_member's_sign": {"agree": 2, "disagree": 0}, "on_each_pair's_order": {"agree": 1, "disagree": 0}}, "PBE0-D3(BJ) against ωB97M-V": {"on_each_member's_sign": {"agree": 2, "disagree": 0}, "on_each_pair's_order": {"agree": 1, "disagree": 0}, "mean_difference": -0.255, "mean_absolute_difference_as_percent_of_the_mean_size": 2.8, "mean_absolute_difference_in_changes_between_members_as_percent_of_their_mean_size": 5.0}, "r²SCAN-D4 against ωB97M-V": {"on_each_member's_sign": {"agree": 2, "disagree": 0}, "on_each_pair's_order": {"agree": 1, "disagree": 0}, "mean_difference": -0.465, "mean_absolute_difference_as_percent_of_the_mean_size": 5.1, "mean_absolute_difference_in_changes_between_members_as_percent_of_their_mean_size": 9.0}, "B2GP-PLYP-D3(BJ) against ωB97M-V": {"on_each_member's_sign": {"agree": 2, "disagree": 0}, "on_each_pair's_order": {"agree": 1, "disagree": 0}, "mean_difference": 0.22, "mean_absolute_difference_as_percent_of_the_mean_size": 2.4, "mean_absolute_difference_in_changes_between_members_as_percent_of_their_mean_size": 6.6}}}, {"quantity": "the adiabatic ionisation energy, in eV", "methods_and_checks": ["Single points in PySCF, in a triple-zeta basis with diffuse functions (quadruple zeta for CCSD(T)), on ωB97X-D3(BJ) structures, with a shared spin–orbit shift and, unless the value is vertical, zero-point energy. A member may never have been made. Each ion has the lowest form that any start reached. Other isomers weren't searched for, and may lie lower. The check that follows covers only the members that are marked as within it. On 23 measured adiabatic ionisation energies of transition metals' compounds (small oxides, carbonyls, Cp compounds and three monofluorides), ωB97M-V is off by a mean of 0.22 eV (2.9%), which passes the limit of 5% that was set beforehand, as do its trends."], "members": [{"member": "Ni(OH)2", "ωB97M-V": 10.25, "PBE0-D3(BJ)": 9.98, "r²SCAN-D4": 9.71, "B2GP-PLYP-D3(BJ)": 10.73, "CCSD(T)": 10.38}, {"member": "Ni(OH)(iPr-amd)", "note": "The doublet of Ni(OH)(iPr-amd)⁺ lies too close to its quartet to be sure of its spin.", "ωB97M-V": 7.3, "PBE0-D3(BJ)": 7.13, "r²SCAN-D4": 7.0, "B2GP-PLYP-D3(BJ)": 7.39}], "agreement": {"margin": 0.05, "all methods": {"on_each_member's_sign": {"agree": 2, "disagree": 0}, "on_each_pair's_order": {"agree": 1, "disagree": 0}}, "PBE0-D3(BJ) against ωB97M-V": {"on_each_member's_sign": {"agree": 2, "disagree": 0}, "on_each_pair's_order": {"agree": 1, "disagree": 0}, "mean_difference": -0.22, "mean_absolute_difference_as_percent_of_the_mean_size": 2.5, "mean_absolute_difference_in_changes_between_members_as_percent_of_their_mean_size": 3.4}, "r²SCAN-D4 against ωB97M-V": {"on_each_member's_sign": {"agree": 2, "disagree": 0}, "on_each_pair's_order": {"agree": 1, "disagree": 0}, "mean_difference": -0.42, "mean_absolute_difference_as_percent_of_the_mean_size": 4.8, "mean_absolute_difference_in_changes_between_members_as_percent_of_their_mean_size": 8.1}, "B2GP-PLYP-D3(BJ) against ωB97M-V": {"on_each_member's_sign": {"agree": 2, "disagree": 0}, "on_each_pair's_order": {"agree": 1, "disagree": 0}, "mean_difference": 0.285, "mean_absolute_difference_as_percent_of_the_mean_size": 3.2, "mean_absolute_difference_in_changes_between_members_as_percent_of_their_mean_size": 13.2}}}, {"quantity": "the adiabatic electron affinity, in eV", "methods_and_checks": ["Single points in PySCF, in a triple-zeta basis with diffuse functions (quadruple zeta for CCSD(T)), on ωB97X-D3(BJ) structures, with a shared spin–orbit shift and, unless the value is vertical, zero-point energy. A member may never have been made. Each ion has the lowest form that any start reached. Other isomers weren't searched for, and may lie lower. The check that follows covers only the members that are marked as within it. On 36 measured adiabatic electron affinities of transition metals' compounds (mostly oxides and carbonyls, with only two halides), ωB97M-V is off by a mean of 0.20 eV (9.8%), which passes the limit of 12% that was set beforehand, as do its trends."], "members": [{"member": "Ni(OH)2", "note": "In the reference determinant of B2GP-PLYP-D3(BJ), Ni(OH)2⁻ is a mixture of spins (⟨S²⟩ is 1.22, against 0.75 for a pure doublet), which makes B2GP-PLYP-D3(BJ) less sure.", "ωB97M-V": 1.62, "PBE0-D3(BJ)": 1.53, "r²SCAN-D4": 1.54, "B2GP-PLYP-D3(BJ)": 1.58, "CCSD(T)": 1.76}, {"member": "Ni(OH)(iPr-amd)", "ωB97M-V": 0.96, "PBE0-D3(BJ)": 0.85, "r²SCAN-D4": 0.86, "B2GP-PLYP-D3(BJ)": 1.4}], "agreement": {"margin": 0.05, "all methods": {"on_each_member's_sign": {"agree": 2, "disagree": 0}, "on_each_pair's_order": {"agree": 1, "disagree": 0}}, "PBE0-D3(BJ) against ωB97M-V": {"on_each_member's_sign": {"agree": 2, "disagree": 0}, "on_each_pair's_order": {"agree": 1, "disagree": 0}, "mean_difference": -0.1, "mean_absolute_difference_as_percent_of_the_mean_size": 7.8, "mean_absolute_difference_in_changes_between_members_as_percent_of_their_mean_size": 3.0}, "r²SCAN-D4 against ωB97M-V": {"on_each_member's_sign": {"agree": 2, "disagree": 0}, "on_each_pair's_order": {"agree": 1, "disagree": 0}, "mean_difference": -0.09, "mean_absolute_difference_as_percent_of_the_mean_size": 7.0, "mean_absolute_difference_in_changes_between_members_as_percent_of_their_mean_size": 3.0}, "B2GP-PLYP-D3(BJ) against ωB97M-V": {"on_each_member's_sign": {"agree": 2, "disagree": 0}, "on_each_pair's_order": {"agree": 1, "disagree": 0}, "mean_difference": 0.2, "mean_absolute_difference_as_percent_of_the_mean_size": 18.6, "mean_absolute_difference_in_changes_between_members_as_percent_of_their_mean_size": 72.7}}}, {"quantity": "the peak of the total cross section for ionisation by electrons, in Å²", "methods_and_checks": ["The binary-encounter-Bethe (BEB) model, on PySCF's Hartree–Fock orbitals with its threshold moved to DFT's ionisation energy, or on G₀W₀'s levels from ωB97X-D3(BJ). Both have core potentials beyond Ne. On 1 measured peak cross section of a transition metal's compound, BEB on Hartree–Fock's levels is off by 0.30 Å² (2.0%), but that is too few to judge."], "members": [{"member": "Ni(OH)2", "BEB on Hartree–Fock's levels": 6.48, "BEB on G₀W₀'s levels": 7.74}, {"member": "Ni(OH)(iPr-amd)", "BEB on Hartree–Fock's levels": 27.5, "BEB on G₀W₀'s levels": 31.5}], "agreement": {"BEB on G₀W₀'s levels against BEB on Hartree–Fock's levels": {"on_each_member's_sign": {"agree": 2, "disagree": 0}, "on_each_pair's_order": {"agree": 1, "disagree": 0}, "mean_difference": 2.63, "mean_absolute_difference_as_percent_of_the_mean_size": 15.5, "mean_absolute_difference_in_changes_between_members_as_percent_of_their_mean_size": 13.0}}}, {"quantity": "the mean static electronic polarisability, in Å³", "methods_and_checks": ["ωB97M-V without its VV10 term, in PySCF, with all electrons in x2c-TZVPPall and diffuse functions. The polarisability is the electronic part alone, from the dipole in small static fields. The check that follows covers only the members that are marked as within it. On 16 measured polarisabilities (of hydrides, halides, three metallocenes and OsO4), ωB97M-V is off by a mean of 0.31 Å³ (3.6%), which passes the limit of 6% that was set beforehand, as do its trends."], "members": [{"member": "Ni(OH)2", "ωB97M-V": 5.28}, {"member": "Ni(OH)(iPr-amd)", "ωB97M-V": 21.9}]}]}